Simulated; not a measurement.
{"step": "C2H5* → CH3* + CH2*", "face": "TiN(100)", "about": "Part of a network of reactions for the thermal atomic layer deposition of TiN on itself. The slab was cut from the crystal at rev-vdW-DF2's lattice (a = 4.230 Å), and is 6.4 Å thick, with its lowest 50% of atoms held and N and Ti outermost. In rev-vdW-DF2 it had the lowest surface energy of 6 endings with the film's own formula, of 6 low-index faces that aren't polar, each in its smallest cell. In rev-vdW-DF2's tests of this slab with Cl, CO and an adatom, a finer k-mesh than the energies' moved an energy of adsorption by up to 0.03 eV (1.4%), a wider cell (where the site was the same) by 0.010 eV (0.5%), and more held layers by 0.12 eV (6.2%), where the percentages are of those energies' mean size. Its low work function can bring the program's warning of density in the vacuum, but 7.5 Å more vacuum moved the energies of NH₃, NH₂ and Br by under 0.001 eV (0.1% of their binding). Vibrations are taken on a rigid slab, so by the reduced mass the stretch of a bond to one of its N, other than H's, can be a quarter or more too low.", "method": "Plane-wave PAW DFT in our DFT code. rev-vdW-DF2 made the structures and vibrations, from starts that learned potentials proposed, and r²SCAN+rVV10, optB88-vdW and RPBE are single points on those structures. optB88-vdW is close kin to rev-vdW-DF2, so their agreement shows little, and RPBE has no dispersion, so it binds large fragments too weakly. A star marks what is adsorbed. Each fragment is alone in its cell on a clean face, where a film that grows is crowded and rough. Energies are electronic, with no zero-point energy unless they say so. The slab is Ti48N48, with its lowest 48 atoms held, in a cell of 1.07 nm² by 22.5 Å, with a dipole correction. Its k-mesh is 2×2 shifted for structures and 3×3 for energies, which are extrapolated from a Gaussian smearing of 0.2 eV. Each energy had a search for lower electronic states. rev-vdW-DF2's also tested for a magnet, and the other methods have spin only where it found one. Wavenumbers are with the slab held still, so by the reduced mass the stretch of a bond to one of its atoms is too low, by up to about half where that atom is much the lighter. Reactants and products are each at their lowest found, and apart, from runs that aren't among those timed here. Atoms count as bonded within 1.22 times the sum of their covalent radii plus 0.1 Å, and hollows of different stacking aren't told apart.", "search": "The learned potential PET-MAD began 18 scans and 40 guesses with the bonds half made, and refined the lowest, which it also tried at 24 other places. Another learned potential climbed from 32 copies of the lowest tops. DFT tried 2 of the lowest paths, and a lower one may exist. Moves between sites and conformers are taken to be faster than the step. One calculator jumped between all these structures, which is the likely cause of any warning on its trajectory's energy.", "known_errors": ["Against 15 barriers of small molecules on Ru, Rh, Ir and NiAl, derived from measurements (three are those of functionals that match molecular beams, one of them RPBE), the mean absolute error was 0.41 eV (46% of the mean size) in rev-vdW-DF2, 0.50 (55%) in r²SCAN+rVV10, 0.35 (39%) in optB88-vdW and 0.16 (18%) in RPBE. On average rev-vdW-DF2 put the 7 from the gas 0.56 eV (77%) too low, the 5 splittings on the surface 0.29 eV (31%) too low and the 3 recombinations 0.28 eV (22%) too high. In rev-vdW-DF2, 29 differences between them of over 0.2 eV (0.87 on average) were 58% off, and 86% had the right sign. So rev-vdW-DF2 missed our pass mark (0.2 eV and 25%, with differences under 50% off and 85% right in sign). RPBE met it. Trends between faces are barely tested. No measured case had a halogen, a precursor or a large ligand, or was on Mo or a silicide.", "A random 162 steps were searched again on PET-MAD alone, about three times as hard and from another seed. In rev-vdW-DF2 its top was over 0.1 eV lower (about 14% of a typical barrier) in 24, and that much higher in 11. Only 10 of the lower ones were converged saddles that lead to the products, and those were at most 0.5 eV lower.", "As a test of the program alone, VASP made r²SCAN+rVV10 single points on the same structures for 1099 steps of smaller fragments without spin. Its barriers differed from our DFT code's by a mean 0.004 eV (0.6% of their mean size), and by at most 0.03."], "outcome": "The top is a saddle that was converged on DFT's forces, with a negative curvature along its mode. DFT relaxations from its two sides gave the structures before and after it. Those could stop at 0.05 eV/Å, so either may be a shelf and no true minimum.", "top_above_the_reactants_eV": {"rev-vdW-DF2": 2.31, "r²SCAN+rVV10": 2.61, "optB88-vdW": 2.42, "RPBE": 2.65, "range": "0.34 eV, 14% of their mean size (0.30 eV without RPBE)"}, "reaction_energy_eV": {"rev-vdW-DF2": 1.28, "r²SCAN+rVV10": 1.29, "optB88-vdW": 1.3, "RPBE": 1.44, "range": "0.16 eV, 12% of their mean size (0.02 eV without RPBE)", "signs": "agree"}, "rates": {"about": "By transition-state theory, at kT/h over the highest in free energy of the top and the two sides, with no tunnelling, diffusion or count of equivalent paths. Where two fragments meet, a constant is per site, and is to be multiplied by both coverages. The adsorbate's atoms vibrate harmonically on a rigid slab, with imaginary modes and those under 50 cm⁻¹ raised to that, which understates the entropy of what is loosely bound.", "°C": [200, 300, 400], "forward": {"rev-vdW-DF2_zero_point_change_to_the_top_eV": -0.05, "rev-vdW-DF2_prefactor_over_the_top_at_300_°C_per_s": "2.2e+12", "log10_rate_constant_per_s": {"rev-vdW-DF2": [-11.9, -7.6, -4.6], "r²SCAN+rVV10": [-15.0, -10.2, -6.9], "optB88-vdW": [-13.0, -8.6, -5.4], "RPBE": [-15.4, -10.5, -7.1], "range": [3.5, 2.9, 2.5], "range_without_RPBE": [3.1, 2.6, 2.3]}}, "backward": {"rev-vdW-DF2_zero_point_change_to_the_top_eV": 0.06, "rev-vdW-DF2_prefactor_over_the_top_at_300_°C_per_s": "6.7e+11", "log10_rate_constant_per_s": {"rev-vdW-DF2": [0.1, 2.2, 3.6], "r²SCAN+rVV10": [-2.9, -0.4, 1.4], "optB88-vdW": [-0.7, 1.5, 3.0], "RPBE": [-1.6, 0.7, 2.3], "range": [3.0, 2.6, 2.2], "range_without_RPBE": [3.0, 2.6, 2.2]}}}, "in_rev-vdW-DF2": {"apart": {"C2H5*": "C to 1 Ti", "CH2*": "C to 1 N and 1 Ti", "CH3*": "C to 1 Ti"}, "along_the_path": {"before": {"eV_against_the_top_on_the_structures_mesh": -1.44, "parting_C1–C4_Å": 1.53, "bonded": "C to 1 N"}, "top": {"eV_against_the_top_on_the_structures_mesh": 0.0, "parting_C1–C4_Å": 2.19, "bonded": "C to 1 N and 2 Ti; C to 1 Ti"}, "after": {"eV_against_the_top_on_the_structures_mesh": -0.53, "parting_C1–C4_Å": 2.79, "bonded": "C to 1 N and 2 Ti; C to 1 Ti"}}, "at_the_top": {"bonds_to_the_slab_Å": {"C1–N(s)": [1.4], "C1–Ti(s)": [2.36, 2.63], "C4–Ti(s)": [2.44]}, "own_bonds_Å": {"C1–H2": 1.12, "C1–H3": 1.1, "C4–H5": 1.1, "C4–H6": 1.1, "C4–H7": 1.1}, "bader_charge_e": -0.02, "bader_charges_e": {"C1": 0.26, "H2": -0.03, "H3": 0.02, "C4": -0.25, "H5": -0.01, "H6": -0.01, "H7": 0.01}, "work_function_eV": {"clean": 3.17, "with_it": 3.19}, "d_band_centre_of_the_bonded_atoms_when_clean_eV": 0.79, "largest_move_of_a_slab_atom_Å": 0.14, "wavenumbers_cm-1": "271i 112 121 189 284 311 528 643 753 837 1004 1090 1137 1392 1401 1486 2731 2921 2936 3034 3068", "structure_Å": "C1 0.00 0.00 1.46; H2 0.13 -1.03 1.88; H3 -0.51 0.63 2.20; C4 1.85 0.68 2.41; H5 1.57 1.69 2.70; H6 1.58 -0.05 3.18; H7 2.94 0.61 2.23; Ti(s) 0.04 -2.07 -0.16; Ti(s) 1.74 0.56 -0.02; N(s) -0.39 0.14 0.12"}}, "run_times": ["a search for a fragment's poses with the learned potential PET-MAD (103 atoms): 303 s on 16 vCPUs (Intel Xeon).", "a search for a step's saddles with the learned potential PET-MAD (103 atoms): 1,408 s on 16 vCPUs (Intel Xeon).", "rev-vdW-DF2 search for a saddle and its ends in our DFT code, with the learned potential PET-MAD choosing the steps (103 atoms): 737 s on 16 vCPUs (AMD EPYC).", "rev-vdW-DF2 relaxation of a slab in our DFT code (96 atoms): 72 s on 16 vCPUs (Intel Xeon).", "rev-vdW-DF2 single point on a slab in our DFT code, with a search for lower electronic states, 3 runs (96 to 103 atoms): 50 to 346 s each on 16 vCPUs (AMD EPYC, Intel Xeon).", "r²SCAN+rVV10 single point on a slab in our DFT code, with a search for lower electronic states, 2 runs (96 to 103 atoms): 131 to 187 s each on 16 vCPUs (AMD EPYC).", "optB88-vdW single point on a slab in our DFT code, with a search for lower electronic states, 2 runs (96 to 103 atoms): 58 to 105 s each on 16 vCPUs (AMD EPYC, Intel Xeon).", "RPBE single point on a slab in our DFT code, with a search for lower electronic states, 2 runs (96 to 103 atoms): 47 to 55 s each on 16 vCPUs (Intel Xeon).", "searches for saddles and their ends with a learned potential, and not DFT (103 atoms): 19 s on one shared H100.", "rev-vdW-DF2 force constants of an adsorbate by finite differences in our DFT code, 2 runs (103 atoms): 233 to 1,031 s each on 16 vCPUs (AMD EPYC, Intel Xeon)."]}